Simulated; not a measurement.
{"formula": "RbPrNb2O7", "space_group": "Imma", "property": "dielectric response", "method": {"name": "r²SCAN perturbation theory, at 0 K", "program": "our DFT code", "known_error": "In our tests against measurements, in r²SCAN, electronic permittivities under 5, in transition metals' compounds, were typically 10% off (4 crystals); in oxides with 4f in the core, three electronic ones were within 7%."}, "notes": ["The indices and the reflectance, at normal incidence, hold well below the gap and above the vibrations, and the polarisability is by Clausius and Mossotti's relation. A single permittivity is a mean over directions, and the single index and the reflectance follow from the mean electronic permittivity. The principal indices are listed lowest first, and the birefringence is their spread.", "Tensors have x along a and y in the plane of a and b, and a Born tensor is that of the atom at its site's listed position, with a row for each direction of the field. An element's sites are numbered in the structure's order.", "The listed frequencies are harmonic, at Γ and transverse, with each degenerate set given once, and a negative one is imaginary. Stability away from Γ wasn't calculated.", "The remaining notes are on the crystal's structure and ground state.", "Pr is calculated as trivalent, with its 4f electrons held in the core, so their moment and levels are left out. Its PAW file is pslibrary's, regenerated with an added f projector that was set by agreement with VASP.", "Pr's filled 4f level can really lie above the anions' bands, and narrow the gap greatly.", "The gap in r²SCAN is usually too narrow, unless a real 4f level lies inside it."], "values": {"static_permittivity": null, "electronic_permittivity": 4.11, "ionic_permittivity": null, "refractive_index": 2.03, "principal_refractive_indices": [1.893, 2.085, 2.1], "birefringence": 0.206, "reflectance_below_the_gap": 0.115, "electronic_polarisability_Å3_per_formula_unit": 20.3, "static_permittivity_tensor": null, "electronic_permittivity_tensor": [[4.35, 0, 0], [0, 3.58, 0], [0, 0, 4.41]], "born_charges_e": [{"site": "Rb", "mean": 1.43, "tensor": [[1.22, 0, 0], [0, 1.81, -0.25], [0, -0.1, 1.25]]}, {"site": "Pr", "mean": 3.8, "tensor": [[4.15, 0, 0], [0, 2.81, 0], [0, 0, 4.45]]}, {"site": "Nb", "mean": 6.31, "tensor": [[7.04, 0, 0], [0, 4.72, -0.27], [0, -0.03, 7.15]]}, {"site": "O1", "mean": -2.63, "tensor": [[-2.52, 0, 0], [0, -2.62, 0], [0, 0, -2.76]]}, {"site": "O2", "mean": -2.91, "tensor": [[-3.92, 0, 2.28], [0, -1.11, 0], [1.92, 0, -3.7]]}, {"site": "O3", "mean": -2.83, "tensor": [[-3.43, 0, 1.32], [0, -1.34, 0], [1.46, 0, -3.71]]}, {"site": "O4", "mean": -1.87, "tensor": [[-1.12, 0, 0], [0, -3.27, 0.34], [0, 0.54, -1.21]]}], "infrared_active_frequencies_cm-1": [-101, 15, 40, 49, 74, 97, 102, 132, 147, 174, 174, 176, 194, 206, 222, 240, 327, 352, 371, 449, 472, 509, 546, 592, 607, 792, 858, 904], "permittivity_that_each_adds": null, "other_optical_frequencies_cm-1": [-103, -91, 73, 90, 99, 108, 110, 121, 144, 147, 155, 159, 184, 194, 210, 216, 220, 287, 290, 339, 344, 349, 359, 363, 413, 427, 434, 457, 489, 536, 586, 588, 820, 902, 938], "highest_polar_longitudinal_frequency_cm-1": 933}, "structure": {"cell": {"a": 5.463, "b": 22.111, "c": 5.523}, "sites": [["Rb", "4a", 0, 0, 0], ["Pr", "4e", 0, 0.25, 0.0108], ["Nb", "8h", 0, 0.1475, 0.5045], ["O", "4e", 0, 0.25, 0.4362], ["O", "8g", 0.25, 0.1556, 0.25], ["O", "8g", 0.25, 0.6766, 0.25], ["O", "8h", 0, 0.0685, 0.5545]], "relaxed_in": "r²SCAN", "starting_structure": "a calculated one from the Materials Project"}, "ground_state": {"method": "r²SCAN", "program": "our DFT code", "energy_above_hull_meV_per_atom": 25, "magnetic_order_without_4f_moments": "none"}, "notes_on_the_results": {"notes": ["The static permittivity is too unsure to count as a result. A vibration at Γ is imaginary, at 103i cm⁻¹, so in r²SCAN the crystal would distort, unless zero-point motion or heat holds it. The ions' response holds only at a minimum. Moving the atoms along the vibration at 103i cm⁻¹ would lower the space group to C2/c. From the electrons and the real vibrations alone, the static permittivity would be 38.4 along a, 16.6 along b and 58.1 along c, with a mean of 37.7. That leaves out a polar vibration that came out imaginary or at zero, so a real crystal's value may be far higher for a field along that vibration's dipole.", "The lowest optical vibration's kinetic energy is 100% O, and the highest one's 85% O and 15% Nb.", "By site, the lowest vibration's kinetic energy is 82% O2 and 16% O3.", "The structure's symmetry forbids piezoelectricity."]}, "run_times": {"this_property": ["Our DFT code, r²SCAN DFPT Γ-point phonons, permittivity and Born charges with their ground state (22 atoms, 48 k-points, 192-point k-mesh for the field's response in a reduced basis): 37 min on 16 vCPUs (AMD EPYC)."]}}